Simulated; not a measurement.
{"formula": "GdYAsI2", "space_group": "P3m1", "property": "magnetic ground state among collinear orders", "method": {"name": "r²SCAN+rVV10", "program": "dft", "known_error": "On compounds whose moments are Gd's in our tests, it told rightly whether a magnet has a net moment or is an antiferromagnet in 74 of 88, and gave a net moment to 14 of the 68 antiferromagnets. Its competing phases and elements may have used any of our builds. Put on one zero, their energies agreed within 0.13 meV per atom in nine of ten, but about one magnetic run in fifty ended in another state."}, "notes": ["The moments are spins alone, and a site's is that within a sphere whose radius is about 0.4 of its atom's shortest bond.", "The values with spin–orbit coupling rest on a further run, with no atom moved and the spins started along c. All the others leave it out.", "Without a U, r²SCAN+rVV10 can turn an insulating oxide or halide with moments into a metal."], "caution": "Some of these results are doubtful; see the notes after them.", "structure": {"cell": {"a": 4.171, "c": 10.606}, "sites": [["Gd", "1a", 0, 0, 0], ["Y", "1b", "1/3", "2/3", 0.2919], ["As", "1c", "2/3", "1/3", 0.1484], ["I", "1a", 0, 0, 0.4811], ["I", "1b", "1/3", "2/3", 0.8084]], "relaxed_in": "r²SCAN+rVV10", "starting_structure": "a calculated one from the Open Quantum Materials Database"}, "values": {"magnetic_order": "antiferromagnetic", "kind_of_order_is_decided_in_this_method": true, "net_moment_μB_per_formula_unit": 0.0, "site_moments_μB": {"Gd": [7.06, -7.06]}, "with_spin_orbit": {"sizes_of_spin_moments_μB": {"Gd": 7.04}}, "without_it_on_the_same_k_points": {"sizes_of_spin_moments_μB": {"Gd": 7.06}}, "list_of_orders": [{"order": "the ground state's order (spins opposed in 2/3 of the Gd–Gd pairs at 4.17 Å, 1/3 at 7.22 Å and all at 10.61 Å)", "energy_meV_per_magnetic_atom": -11.6}, {"order": "spins opposed in 2/3 of the Gd–Gd pairs at 4.17 Å, 2/3 at 7.22 Å and all at 10.61 Å", "energy_meV_per_magnetic_atom": -2.0}, {"order": "spins opposed in 2/3 of the Gd–Gd pairs at 4.17 Å, 2/3 at 7.22 Å and none at 10.61 Å", "energy_meV_per_magnetic_atom": -1.8}, {"order": "spins opposed in none of the Gd–Gd pairs at 4.17 Å, none at 7.22 Å and all at 10.61 Å", "energy_meV_per_magnetic_atom": -0.5}, {"order": "parallel spins", "energy_meV_per_magnetic_atom": 0}]}, "ground_state": {"method": "r²SCAN+rVV10", "program": "dft", "energy_above_hull_meV_per_atom": 0}, "notes_on_the_results": {"notes": ["By their coarse meshes of k-points, the list's energies can be several meV off.", "Spins are opposed in 2/3 of the Gd–Gd pairs at 4.17 Å.", "This is the lowest state found from five collinear starts. The list's distances and energies, per Gd, are from rougher runs with fewer k-points, on the structure relaxed from parallel spins. With the two compared states relaxed and with the full k-points, this state lies 11.7 meV per Gd below parallel spins.", "By our own fit to the orders' energies, the couplings compete. So a non-collinear order, which this search leaves out, is likely to be lower.", "r²SCAN+rVV10 can choose the wrong magnetic order in a metal."]}}